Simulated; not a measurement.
{"formula": "C7H5NO5", "space_group": "P-1", "property": "spin–orbit splittings at the band edges", "method": {"name": "r²SCAN with spin–orbit coupling", "program": "dft", "known_error": "In our tests on 11 semiconductors with no atom heavier than tellurium, r²SCAN's split-off energies were typically 5% under the measured ones (in Carrier and Wei, arXiv:cond-mat/0403409), while its gaps are usually too narrow, and its spin splittings have had only one test against measurement (Sakano et al., arXiv:1205.3005)."}, "notes": ["The bands, and so the gap, were made self-consistent with spin–orbit coupling, with no atom moved.", "The crystal has an inversion, which with time reversal keeps every level twofold, so no band's spins are split.", "Coordinates of k are in the reciprocal axes of the conventional cell.", "The remaining notes are on the crystal's structure and ground state.", "In a crystal of molecules, the gap in r²SCAN+rVV10 was typically 35 to 45% narrower than by G₀W₀ in our tests."], "structure": {"cell": {"a": 5.031, "b": 8.6, "c": 9.19, "alpha": 61.97, "beta": 74.94, "gamma": 83.73}, "sites": [["C", "2i", 0.0637, 0.2053, 0.1983], ["C", "2i", 0.0731, 0.7085, 0.5802], ["C", "2i", 0.0989, 0.1971, 0.3471], ["C", "2i", 0.1497, 0.6911, 0.8753], ["C", "2i", 0.2478, 0.1097, 0.1171], ["C", "2i", 0.2822, 0.6044, 0.6527], ["C", "2i", 0.3209, 0.5966, 0.7985], ["H", "2i", 0.0518, 0.7424, 0.0612], ["H", "2i", 0.2606, 0.1184, 0.4047], ["H", "2i", 0.4113, 0.5286, 0.5963], ["H", "2i", 0.4808, 0.5153, 0.857], ["H", "2i", 0.4486, 0.0475, 0.8647], ["O", "2i", 0.1575, 0.194, 0.6321], ["O", "2i", 0.1949, 0.6396, 0.358], ["O", "2i", 0.1958, 0.6772, 0.0168], ["O", "2i", 0.2343, 0.1271, 0.977], ["O", "2i", 0.4238, 0.0077, 0.2018], ["N", "2i", 0.0339, 0.7181, 0.4261]], "relaxed_in": "r²SCAN+rVV10", "starting_structure": "a measured one from the Crystallography Open Database"}, "values": {"r²SCAN_gap_without_the_coupling_eV": 2.67, "r²SCAN_gap_with_the_coupling_eV": 2.67, "valence_top_at": "zone-boundary point k = (0.5, −0.5, 0)", "conduction_bottom_at": "near k = (−0.44, 0.48, 0.19)", "valence_spin_splitting_meV": 0, "valence_spin_splitting_coefficient_α_eV_Å": 0, "conduction_spin_splitting_meV": 0, "conduction_spin_splitting_coefficient_α_eV_Å": 0}, "ground_state": {"method": "r²SCAN+rVV10", "program": "dft", "energy_above_hull_meV_per_atom": 349, "magnetic_order": "none"}, "notes_on_the_results": {"notes": ["Without the coupling, neither edge is a threefold level that lies clear of the other bands, so no split-off energy is given."]}, "run_times": {"this_property": ["r²SCAN single point, 2 runs (36 atoms): 7 s (45 k-points) and 13 s (112 k-points) on 16 vCPUs (AMD EPYC).", "r²SCAN single point with band energies, 3 runs (36 atoms, 45 k-points): from 10 s (bands at 53 k-points) to 14 s (bands at 151 k-points) on 16 vCPUs (AMD EPYC), summing to 36 s.", "r²SCAN+SOC single point with band energies (36 atoms, 45 k-points, with a search for the band edges over many further k-points): 14 s on 16 vCPUs (AMD EPYC).", "Together these used 19 vCPU-minutes."]}}